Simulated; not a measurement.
{"formula": "La2ScRh3Ge4", "space_group": "P-4m2", "property": "plasma frequency and Fermi velocity", "method": {"name": "r²SCAN", "program": "The DFT code and BoltzTraP2 26.3.1", "known_error": "In our tests on 28 metals, its plasma frequencies missed the measured ones by 13% in the median and were mostly too high, most of all in the magnets Fe and FeSn, at 1.7 and 2.6 times the measured."}, "notes": ["BoltzTraP2 interpolated the bands from 252 irreducible k-points. The sums over the Fermi surface are at 300 K, without spin–orbit coupling. The plasma frequency is Drude's, unscreened. All electrons are taken to have one mean free path λ, which isn't calculated. Correlations that make electrons heavier are left out."], "structure": {"cell": {"a": 4.283, "c": 10.77}, "sites": [["La", "2g", 0, 0.5, 0.2651], ["Sc", "1a", 0, 0, 0], ["Rh", "1b", 0.5, 0.5, 0], ["Rh", "2g", 0, 0.5, 0.6155], ["Ge", "1c", 0.5, 0.5, 0.5], ["Ge", "1d", 0, 0, 0.5], ["Ge", "2g", 0, 0.5, 0.8472]], "relaxed_in": "r²SCAN", "starting_structure": "a calculated one from the Alexandria database"}, "values": {"plasma_frequency_eV": 3.95, "rms_fermi_velocity_1e5_m_per_s": 4.66, "resistivity_times_mean_free_path_1e-16_ohm_m2": 15.6, "lowest_plasma_frequency_eV": 2.08, "highest_plasma_frequency_eV": 4.6, "resistivity_times_mean_free_path_along_best_axis_1e-16_ohm_m2": 11.8, "resistivity_times_mean_free_path_along_worst_axis_1e-16_ohm_m2": 43.3}, "ground_state": {"method": "r²SCAN", "program": "dft", "energy_above_hull_meV_per_atom": 90, "magnetic_order": "none"}, "notes_on_the_results": {"notes": ["The plasma frequency is 4.60 eV in the ab plane and 2.08 along c, with a root mean square of 3.95. On their own k-mesh, these sums have 0.54 states per eV and atom at the Fermi level.", "The resistivity times λ is 11.8 × 10⁻¹⁶ Ω m² in the ab plane and 43.3 along c, with a harmonic mean of 15.6."]}, "run_times": {"this_property": ["r²SCAN single point with band energies (10 atoms, 256 k-points, bands at 50 k-points): 33 s on 4 vCPUs (Intel Xeon).", "r²SCAN single point with band energies, 4 runs (10 atoms, 256 k-points): from 10 s (bands at 112 k-points) to 33 s (bands at 320 k-points) on 16 vCPUs, summing to 89 s.", "BoltzTraP2, band interpolation and Boltzmann transport, 3 runs (10 atoms): from 4 s (8 bands, 50 irreducible k-points) to 5 s (8 bands, 252 irreducible k-points) on 4 vCPUs (AMD EPYC), summing to 13 s.", "Together these used 27 vCPU-minutes."]}}